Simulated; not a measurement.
{"formula": "TiVGaC", "space_group": "P-6m2", "property": "plasma frequency and Fermi velocity", "method": {"name": "r²SCAN", "program": "The DFT code and BoltzTraP2 26.3.1", "known_error": "In our tests on 28 metals, its plasma frequencies missed the measured ones by 13% in the median and were mostly too high, most of all in the magnets Fe and FeSn, at 1.7 and 2.6 times the measured."}, "notes": ["BoltzTraP2 interpolated the bands from 384 irreducible k-points. The sums over the Fermi surface are at 300 K, without spin–orbit coupling. The plasma frequency is Drude's, unscreened. All electrons are taken to have one mean free path λ, which isn't calculated. Correlations that make electrons heavier are left out."], "structure": {"cell": {"a": 2.975, "c": 13.131}, "sites": [["Ti", "2g", 0, 0, 0.3321], ["V", "2h", "1/3", "2/3", 0.1586], ["Ga", "1a", 0, 0, 0], ["Ga", "1d", "1/3", "2/3", 0.5], ["C", "2i", "2/3", "1/3", 0.2417]], "relaxed_in": "r²SCAN", "starting_structure": "a calculated one from the Open Quantum Materials Database"}, "values": {"plasma_frequency_eV": 2.93, "rms_fermi_velocity_1e5_m_per_s": 2.95, "resistivity_times_mean_free_path_1e-16_ohm_m2": 19.6, "lowest_plasma_frequency_eV": 2.29, "highest_plasma_frequency_eV": 3.21, "resistivity_times_mean_free_path_along_best_axis_1e-16_ohm_m2": 17.9, "resistivity_times_mean_free_path_along_worst_axis_1e-16_ohm_m2": 24.2}, "ground_state": {"method": "r²SCAN", "program": "dft", "energy_above_hull_meV_per_atom": 5, "magnetic_order": "none"}, "notes_on_the_results": {"notes": ["The plasma frequency is 3.21 eV in the ab plane and 2.29 along c, with a root mean square of 2.93. On their own k-mesh, these sums have 0.48 states per eV and atom at the Fermi level.", "The resistivity times λ is 17.9 × 10⁻¹⁶ Ω m² in the ab plane and 24.2 along c, with a harmonic mean of 19.6."]}, "run_times": {"this_property": ["r²SCAN single point with band energies, 2 runs (8 atoms, 507 k-points): 16 s (bands at 90 k-points) and 19 s (bands at 156 k-points) on 4 vCPUs (AMD EPYC).", "r²SCAN single point with band energies, 3 runs (8 atoms, 507 k-points): from 9 s (bands at 384 k-points) to 14 s (bands at 320 k-points) on 16 vCPUs (AMD EPYC), summing to 36 s.", "BoltzTraP2, band interpolation and Boltzmann transport, 3 runs (8 atoms, 7 bands): from 4 s (156 irreducible k-points) to 5 s (384 irreducible k-points) on 4 vCPUs (AMD EPYC), summing to 14 s.", "Together these used 13 vCPU-minutes."]}}